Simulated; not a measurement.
{"formula": "Sr8Bi4OF2", "space_group": "I4/mmm", "property": "electronic permittivity and Born charges", "method": {"name": "HSE06 perturbation theory, with the ions held, on the structure from r²SCAN+rVV10", "program": "dft", "known_error": "In our tests of HSE06 on 19 crystals without moments, the electronic permittivity was typically 2% from the measured one, and at worst 35% too low."}, "notes": ["The values leave out spin–orbit coupling.", "The remaining notes are on the crystal's structure and ground state.", "Without spin–orbit coupling, the gap in r²SCAN+rVV10 of a compound of Pb, Bi or Po can be far wider than the real one, as it is in PbTe and Bi₂Te₃.", "With spin–orbit coupling a gap in r²SCAN+rVV10 is usually too narrow, so it needn't be nearer the real one than the gap without."], "caution": "Some of these results are doubtful; see the notes after them.", "structure": {"cell": {"a": 4.954, "c": 36.17}, "sites": [["Sr", "4c", 0, 0.5, 0], ["Sr", "4d", 0, 0.5, 0.25], ["Sr", "4e", 0, 0, 0.0823], ["Sr", "4e", 0, 0, 0.34], ["Bi", "4e", 0, 0, 0.1778], ["Bi", "4e", 0, 0, 0.4328], ["O", "2a", 0, 0, 0], ["F", "4e", 0, 0, 0.2711]], "relaxed_in": "r²SCAN+rVV10", "starting_structure": "a calculated one, made by putting other elements into a structure from the Materials Project or the Crystallography Open Database and relaxing it with the learned potential PET-OMat"}, "values": {"electronic_permittivity": null, "refractive_index": null, "principal_refractive_indices": null, "birefringence": null, "reflectance_below_the_gap": null, "electronic_polarisability_Å3_per_formula_unit": null, "electronic_permittivity_tensor": null, "born_charges_e": null}, "ground_state": {"method": "r²SCAN+rVV10", "program": "dft", "energy_above_hull_meV_per_atom": 18, "magnetic_order": "none"}, "notes_on_the_results": {"notes": ["Those differ slightly, which adds to the error of any difference between the runs, and can by itself fail a check.", "The numbers that follow are only as calculated, and are too unsure to count as results. The response to a field didn't converge with the k-points of our usual mesh, and a run on a finer one gave no result.", "Electronic permittivity ε∞, with the ions held: 7.44 in the plane of a and b and 6.85 along c, with a mean of 7.24. Well below the gap and above the vibrations, the mean gives a refractive index of 2.691, and the birefringence is 0.110, with the lower index for a field along c.", "Born charges in e, as means over directions, with their range over an element's sites: Sr +2.23 to +2.62, Bi −2.92 to −2.80, O −3.16, F −2.20.", "Where the gap without exact exchange is narrow or closed, as it is here, HSE06's electronic permittivity can be far off.", "The structure's stability wasn't tested in HSE06. In r²SCAN+rVV10 a vibration at Γ is imaginary, at 36i cm⁻¹."]}, "run_times": {"this_property": ["HSE06 single point (15 atoms, 25 k-points): 34 s on 16 vCPUs (Intel Xeon).", "HSE06 DFPT permittivity and Born charges with their ground state (15 atoms, 25 k-points): 15 min on 32 vCPUs (Intel Xeon).", "r²SCAN DFPT permittivity and Born charges with their ground state (15 atoms, 25 k-points): 68 s on 16 vCPUs (AMD EPYC).", "r²SCAN DFPT permittivity and Born charges with their ground state (15 atoms, 49 k-points, 200-point k-mesh for the density and further k-points of its own for the field's response): 95 s on 16 vCPUs (AMD EPYC).", "HSE06 DFPT permittivity and Born charges with their ground state, unfinished (15 atoms, 81 k-points): 10 h on 32 vCPUs (Intel Xeon).", "Together these used 329 vCPU-hours."]}}